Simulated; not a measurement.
{"formula": "Ba3PtAu", "space_group": "Cmmm", "property": "relaxed structure and formation energy", "method": {"name": "r²SCAN", "program": "our DFT code", "known_error": "On alloys and other crystals with few anions or none in our tests, it missed measured formation enthalpies by 0.05 eV per atom and volumes by 1.5% on average. Its competing phases and elements may have used any of our builds. Put on one zero, their energies agreed within 0.13 meV per atom in nine of ten, but about one magnetic run in fifty ended in another state."}, "notes": ["A learned potential took the relaxation's first steps, and DFT finished it. No distortion of lower symmetry was looked for, except any that an order of spins or orbitals brings, so the crystal may be unstable against one.", "The values with spin–orbit coupling rest on a further run, with no atom moved. All the others leave it out. In our tests on six compounds, our DFT code and VASP differed by 0.01 eV per atom on average in the coupling's effect on the formation energy.", "The hull is built from a list of measured and predicted phases of these elements, in the same method. Most of those were relaxed by a learned potential and then loosely by DFT, which in a few left the potential's cell as it was.", "In our tests the cohesive energies of 22 transition metals missed by 0.4 eV per atom on average, and a compound carries its elements' errors in proportion.", "The states at the Fermi level are averaged over about 0.1 eV.", "A label such as Ba1 counts that element's sites, in the structure's order.", "The formation energy is relative to bcc Ba, fcc Pt and fcc Au.", "Our list of phases has no other structure of this formula, so none was compared."], "values": {"formation_energy_eV_per_atom": -0.681, "energy_above_hull_meV_per_atom": 69, "cohesive_energy_eV_per_atom": 3.72, "band_gap_eV": 0.0, "states_at_fermi_level_per_eV_per_atom": 0.79, "unenhanced_sommerfeld_coefficient_mJ_per_K2_per_mol_of_atoms": 1.86, "density_g_per_cm3": 6.87, "volume_Å3_per_atom": 38.87, "magnetic_order": "none", "formation_energy_with_spin_orbit_eV_per_atom": -0.647, "band_gap_with_spin_orbit_eV": 0.0, "states_at_fermi_level_with_spin_orbit_per_eV_per_atom": 0.69, "dimensions_of_bonding": 3, "is_polar": false, "nearest_neighbours_Å": {"Ba–Pt": 3.08, "Ba–Au": 3.24}, "neighbours": {"Ba1": "2 Pt at 3.18 Å and 2 Au at 3.24 Å", "Ba2": "2 Pt at 3.08 Å (94° apart), 3 Au (2 at 3.58 and 1 at 4.01 Å) and 1 Ba at 3.85 Å", "Pt": "6 Ba (4 at 3.08 and 2 at 3.18 Å) [octahedron, angles 84 to 96°]", "Au1": "8 Ba at 3.58 Å [cube]", "Au2": "8 Ba (4 at 3.24 and 4 at 4.01 Å)"}, "lowest_mixture_of_other_formulas": [{"formula": "Ba2Pt", "space_group": "R-3m", "share_of_atoms": 0.6, "formation_energy_eV_per_atom": -0.723, "structure_is_from": "Alexandria"}, {"formula": "BaAu", "space_group": "Pnma", "share_of_atoms": 0.4, "formation_energy_eV_per_atom": -0.789, "structure_is_from": "the Materials Project"}], "energy_above_that_mixture_meV_per_atom": 69}, "structure": {"cell": {"a": 11.088, "b": 15.576, "c": 4.501}, "sites": [["Ba", "4i", 0, 0.3501, 0], ["Ba", "8q", 0.1822, 0.1235, 0.5], ["Pt", "4e", 0.25, 0.25, 0], ["Au", "2a", 0, 0, 0], ["Au", "2c", 0.5, 0, 0.5]], "relaxed_in": "r²SCAN", "before_relaxation": {"source": "a calculated one from the Alexandria database", "space_group": "Cmmm", "cell": {"a": 11.247, "b": 15.853, "c": 4.538}, "sites": [["Ba", "4i", 0, 0.3464, 0], ["Ba", "8q", 0.1827, 0.1239, 0.5], ["Pt", "4e", 0.25, 0.25, 0], ["Au", "2a", 0, 0, 0], ["Au", "2c", 0.5, 0, 0.5]]}}, "notes_on_the_results": {"notes": ["No lower state came from starting with parallel spins."]}, "run_times": {"relaxation_and_ground_state": ["The learned potential PET-MAD, first guess at the structure, which DFT may not use (10 atoms): 17 s on 4 vCPUs (AMD EPYC).", "Our DFT code, r²SCAN single point, 4 runs (10 atoms): from 15 s (96 k-points, light settings) to 41 s (24 k-points, spin-polarised) on 4 vCPUs (AMD EPYC), summing to 1.9 min.", "Our DFT code, r²SCAN relaxation, 2 runs (10 atoms): 12 s (120 k-points, 5 steps) and 16 s (288 k-points, 3 steps) on 16 vCPUs (AMD EPYC).", "Our DFT code, r²SCAN single point with band energies (10 atoms, 120 k-points, bands at 118 k-points): 24 s on 16 vCPUs (AMD EPYC).", "Our DFT code, r²SCAN single point with density of states (10 atoms, 63 k-points, 504-point k-mesh for the density of states): 12 s on 16 vCPUs (AMD EPYC).", "Our DFT code, r²SCAN+SOC single point with density of states (10 atoms, 63 k-points, 504-point k-mesh for the density of states): 35 s on 16 vCPUs (AMD EPYC).", "Together these used 35 vCPU-minutes."]}}